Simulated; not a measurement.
{"formula": "InN", "space_group": "P6_3mc", "property": "the elastic constants, and the bulk, shear and Young's moduli", "method": {"name": "small strains, starting from the crystal as relaxed in r²SCAN", "program": "our DFT code", "run_in": "r²SCAN", "as_run": ["Our DFT code strained the relaxed crystal, in r²SCAN."], "in_general": "The cell is strained slightly along each independent direction, its atoms are relaxed, and the elastic constants are read from the stresses, in the ground state's own method and magnetic order. The moduli are Hill's means for a dense polycrystal at 0 K. They say how a perfect crystal gives at first, and nothing of when it yields or breaks. Our DFT code, VASP or ABINIT gives the forces and stresses, and our own scripts fit the constants to them. Outside our DFT code they also relax the atoms, and they correct VASP's stress for its cutoff."}, "notes": ["Our DFT code strained the relaxed crystal, in r²SCAN."], "values": {"bulk_modulus_in_GPa": 140, "shear_modulus_in_GPa": 57, "Young's_modulus_in_GPa": 150}, "structure": {"cell": {"a": 3.548, "c": 5.722}, "sites": [["In", "2b", "1/3", "2/3", 0], ["N", "2b", "1/3", "2/3", 0.3794]], "relaxed_in": "r²SCAN", "starting_structure": "a measured one from the Crystallography Open Database"}, "notes_on_the_results": {"notes": ["Elastic constants in GPa (atoms relaxed under strains of about 2%, x along a and y in the plane of a and b): C₁₁ = 224, C₁₂ = 110, C₁₃ = 91.5, C₃₃ = 227, C₄₄ = 50.8.", "A polycrystal, by Hill's mean: bulk modulus 140 GPa, shear modulus 56.7 GPa, Young's modulus 150 GPa, Poisson's ratio 0.32."]}, "run_times": {"this_calculation": ["Our DFT code, r²SCAN relaxation in a fixed cell for the elastic constants, 4 runs (4 atoms, 5,733 k-points): from 13 s (3 steps) to 85 s (5 steps) on 16 vCPUs (Intel Xeon), summing to 2.9 min."]}}